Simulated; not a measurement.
{"title": "AsH₃(g) + H* → AsH₂* + H₂(g), at a surface Ge atom on H-covered Ge(001)-2×1", "sort": "exchange with a surface group", "process": "epitaxy on Ge from the vapour, or its doping, pretreatment or contamination", "equation": "AsH₃(g) + H* → AsH₂* + H₂(g)", "surface": "H-covered Ge(001)-2×1: rows of dimers, eight to a cell. Each dangling bond bears H. The site is a surface Ge atom. In the equation, * marks a group on the surface.", "molecules": ["arsine"], "series": [{"series": "exchange with a surface group, as the reaction changes (crystal: Ge; face: (001)-2×1; cover of the other sites: H; at a surface Ge atom)", "what_changes": "the reaction", "here": "AsH₃(g) + H* → AsH₂* + H₂(g)"}, {"series": "exchange with a surface group, as the crystal changes (reaction: AsH₃(g) + H* → AsH₂* + H₂(g); face: (001)-2×1; cover of the other sites: H)", "what_changes": "the crystal", "here": "Ge, at a surface Ge atom"}, {"series": "exchange with a surface group, as the face changes (reaction: AsH₃(g) + H* → AsH₂* + H₂(g); crystal: Ge; cover of the other sites: H; at a surface Ge atom)", "what_changes": "the face", "here": "(001)-2×1"}, {"series": "exchange with a surface group, as the site's atoms change (reaction: AsH₃(g) + H* → AsH₂* + H₂(g); crystal: Ge; face: (001)-2×1; cover of the other sites: H)", "what_changes": "the site's atoms", "here": "at a surface Ge atom"}], "method": {"slab": "The slab has 7 atomic layers, and was built at the bulk's r²SCAN+rVV10 lattice constants. Its lowest two layers are held, as is the underside's ending of H. The top's reconstruction and cover were chosen, and weren't tested against others. For this record DFT relaxed all but the 64 held atoms of the slab's 160 (Ge₁₁₂H₄₈), in a periodic cell of 16.00 by 16.00 Å at 90° (2.56 nm²) that is 27.5 Å high.", "dft": "Plane-wave PAW DFT in our DFT code, with a cutoff of 510 eV (around which the plane waves fade out), the single k-point (0.25, 0.25), Gaussian smearing of 0.02 eV and a dipole correction. Each gas is one molecule in a box, at the same cutoff. Structures were converged on r²SCAN+rVV10's own forces, to 0.03 eV/Å unless a doubt says otherwise, by our optimiser, in which a learned potential only chooses the next point. Each energy is then a single point with a search for lower electronic states, magnetic ones included. The values in HSE06-D3(BJ), rev-vdW-DF2, RPBE and ωB97M-V are such single points on r²SCAN+rVV10's structures, and not those methods' own minima or saddles. RPBE has no dispersion term, so can put a state that dispersion binds, as it does a large adsorbed molecule, far too high.", "search": "Paths were searched with the potential PET-MAD (PET-MAD-S 1.6, learned from r²SCAN without spin), with D3(BJ) added. From 1 choice of reacting atoms it relaxed 112 poses with the bonds half made, tried to climb from 16 of them to saddles, and drove the bonds from 10 other starts, and found 14 paths, repeats included. 4 of the lowest paths were then tried in DFT. The record gives one that runs downhill from the gas if there is one, and otherwise the lowest, preferring those without side reactions. Each saddle has a negative curvature in DFT, and was followed down on both sides. A lower path, or another reaction altogether, may exist. Any barrier between the gas and the path's start wasn't searched for in DFT.", "clusters": "A value “on a cluster” is the slab's in ωB97M-V, plus the named method's less ωB97M-V's on H13AsGe4, which is cut from each structure around the reacting atoms, with H on its 8 cut bonds. A gas is its own cluster. Those runs are our DFT code's, all-electron and scalar-relativistic, with the functionals in x2c-TZVPPall with added diffuse functions, and with no counterpoise correction. CCSD(T) is on restricted Hartree–Fock orbitals, with a frozen core and frozen natural orbitals, in x2c-TZVPPall, and MP2 adds the step to x2c-QZVPPall with diffuse functions, without extrapolating. Whatever the cluster leaves out, such as most of a molecule's binding by dispersion, stays the hybrid's. As a test of the cut, the change from r²SCAN+rVV10 to ωB97M-V in the barrier differs by 0.10 eV between cluster and slab, or 5% of that value.", "zero_point_terms": "They are harmonic, from the vibrations of 10 atoms at and around the reacting bonds, with all the others held. Each is for r²SCAN+rVV10's own states, and needn't suit a method whose value is between others.", "warnings": "The optimiser's points go through the program's interface for dynamics, which can warn of a trajectory's energy whenever the search jumps to an unrelated structure. A real change of electronic state at a given structure shows against its single point, and is then listed as a doubt."}, "known_errors": ["This sort of step hasn't been checked against measurements. Where 17 of our saddles' energies from the gas were set against experiments, mostly for small molecules on silicon and metals, r²SCAN+rVV10 was off by 0.38 eV on average (70% of their mean size), and too low in 16. On the same structures the error was 0.30 eV (55%) in rev-vdW-DF2, 0.28 eV (51%) in RPBE.", "In 94 random steps of this kind, a second search with two to four times the tries found a path more than 0.1 eV lower, or one with no barrier, in 6, where barriers averaged 1.0 eV. Six slower ones hadn't ended, and neither search can find a mechanism that wasn't among its routes.", "On our structures, mostly of non-metals, VASP's single points repeated 133 of r²SCAN+rVV10's barriers to 0.008 eV on average (1% of their mean size), and 159 reaction energies to 0.012 eV (1%). A finer k-mesh moved such values by under 0.01 eV on average (under 1%), and by 0.17 eV at most.", "Energies are electronic ones, extrapolated to no smearing, with no zero-point, thermal or entropy terms and no spin–orbit coupling. They hold for this slab and coverage, and the slab's size wasn't varied for this case."], "reacting_bonds": {"site_and_mechanism": "the two bonds swap partners", "bonds_to_form": ["As161–Ge11", "H162–H159"], "bonds_to_break": ["As161–H162", "Ge11–H159"]}, "outcome": "One saddle was found on the path.", "values": [{"quantity": "barrier", "definition": "The energy of the saddle less that of the adsorbed complex. The path itself starts 0.05 eV above the latter, and no barrier between those two was calculated.", "eV": {"r²SCAN+rVV10": 1.83, "CCSD(T) on a cluster": 2.27, "HSE06-D3(BJ)": 1.94, "rev-vdW-DF2": 1.6, "RPBE": 1.6, "ωB97M-V": 2.36}, "agreement": "The slab's 4 methods with dispersion span 0.76 eV, or 42% of r²SCAN+rVV10's value.", "zero_point_term_to_add_eV": {"r²SCAN+rVV10": -0.06}}, {"quantity": "saddle's energy from the gas", "definition": "The energy of the saddle less that of the reactants apart. It's negative where the saddle lies below the gas's level.", "eV": {"r²SCAN+rVV10": 1.63, "CCSD(T) on a cluster": 2.0, "HSE06-D3(BJ)": 1.61, "rev-vdW-DF2": 1.42, "RPBE": 1.8, "ωB97M-V": 2.09}, "agreement": "The slab's 4 methods with dispersion agree on the sign, and span 0.67 eV, or 41% of r²SCAN+rVV10's value. RPBE, without dispersion, has the same sign as r²SCAN+rVV10.", "zero_point_term_to_add_eV": {"r²SCAN+rVV10": -0.03}}, {"quantity": "reverse barrier", "definition": "The energy of the saddle less that of the path's end.", "eV": {"r²SCAN+rVV10": 2.16, "CCSD(T) on a cluster": 2.54, "HSE06-D3(BJ)": 2.28, "rev-vdW-DF2": 2.01, "RPBE": 2.1, "ωB97M-V": 2.58}, "agreement": "The slab's 4 methods with dispersion span 0.57 eV, or 26% of r²SCAN+rVV10's value.", "zero_point_term_to_add_eV": {"r²SCAN+rVV10": 0.02}}, {"quantity": "largest rise", "definition": "Each method's own largest rise from one state to a later one, between the reactants and the products, among the states that it calculated. In r²SCAN+rVV10 it's from the adsorbed complex to the saddle.", "eV": {"r²SCAN+rVV10": 1.83, "CCSD(T) on a cluster": 2.27, "HSE06-D3(BJ)": 1.94, "rev-vdW-DF2": 1.6, "RPBE": 1.8, "ωB97M-V": 2.36}, "agreement": "The slab's 4 methods with dispersion span 0.76 eV, or 42% of r²SCAN+rVV10's value.", "zero_point_term_to_add_eV": {"r²SCAN+rVV10": -0.06}}, {"quantity": "adsorption energy", "definition": "The energy of the adsorbed complex less that of the reactants apart. It's negative where the gas binds, before it reacts. Only places near the reacting sites were searched.", "eV": {"r²SCAN+rVV10": -0.21, "CCSD(T) on a cluster": -0.27, "HSE06-D3(BJ)": -0.33, "rev-vdW-DF2": -0.19, "RPBE": 0.2, "ωB97M-V": -0.27}, "agreement": "The slab's 4 methods with dispersion agree on the sign, and span 0.14 eV, or 67% of r²SCAN+rVV10's value. RPBE, without dispersion, has the opposite sign to r²SCAN+rVV10.", "zero_point_term_to_add_eV": {"r²SCAN+rVV10": 0.03}}, {"quantity": "reaction energy", "definition": "The energy of the products apart less that of the reactants apart. It's negative where the step releases energy. The surface after was relaxed from this path's end, and may not be in its lowest form.", "eV": {"r²SCAN+rVV10": -0.51, "CCSD(T) on a cluster": -0.5, "HSE06-D3(BJ)": -0.62, "rev-vdW-DF2": -0.56, "RPBE": -0.3, "ωB97M-V": -0.45}, "agreement": "The slab's 4 methods with dispersion agree on the sign, and span 0.17 eV, or 33% of r²SCAN+rVV10's value. RPBE, without dispersion, has the same sign as r²SCAN+rVV10.", "zero_point_term_to_add_eV": {"r²SCAN+rVV10": -0.09}}, {"quantity": "reaction energy before anything leaves", "definition": "The energy of the path's end less that of the reactants apart.", "eV": {"r²SCAN+rVV10": -0.53, "CCSD(T) on a cluster": -0.53, "HSE06-D3(BJ)": -0.67, "rev-vdW-DF2": -0.59, "RPBE": -0.3, "ωB97M-V": -0.49}, "agreement": "The slab's 4 methods with dispersion agree on the sign, and span 0.18 eV, or 34% of r²SCAN+rVV10's value. RPBE, without dispersion, has the same sign as r²SCAN+rVV10.", "zero_point_term_to_add_eV": {"r²SCAN+rVV10": -0.05}}, {"quantity": "desorption energy of what leaves", "definition": "The energy of the products apart less that of the path's end. It includes the surface's relaxation afterwards, and no barrier to it was searched for.", "eV": {"r²SCAN+rVV10": 0.02, "CCSD(T) on a cluster": 0.04, "HSE06-D3(BJ)": 0.05, "rev-vdW-DF2": 0.03, "RPBE": -0.01, "ωB97M-V": 0.04}, "agreement": "The slab's 4 methods with dispersion agree on the sign, and span 0.03 eV.", "zero_point_term_to_add_eV": {"r²SCAN+rVV10": -0.04}}], "rate_constants": {"about": "log₁₀ of rates in s⁻¹ over one saddle at one site, by harmonic transition-state theory. Each takes its method's energies, and r²SCAN+rVV10's quantum vibrations of the atoms that the zero-point terms cover, with those under 50 cm⁻¹ raised to that. The spread is that of the methods with dispersion. It isn't the whole error, since tunnelling, other paths, anharmonic motion and the other atoms' entropy are left out. None is given where a barrier is too low for the theory, or from a molecule that the method binds by under 3kT. They haven't been checked against measurements, and aren't rates of growth or etching.", "tables": [{"of": "From the gas over the saddle. It's for a free site and an ideal gas at 1 Torr, and holds while adsorbed molecules mostly desorb again. None is given where they would mostly fill the site.", "rates": [{"celsius": 300, "log10_per_second": {"r²SCAN+rVV10": -11.5, "CCSD(T) on a cluster": -14.8, "HSE06-D3(BJ)": -11.4, "rev-vdW-DF2": -9.7, "RPBE": -13.1, "ωB97M-V": -15.6}, "spread_in_decades": 5.9}, {"celsius": 400, "log10_per_second": {"r²SCAN+rVV10": -9.3, "CCSD(T) on a cluster": -12.1, "HSE06-D3(BJ)": -9.2, "rev-vdW-DF2": -7.7, "RPBE": -10.7, "ωB97M-V": -12.8}, "spread_in_decades": 5.1}, {"celsius": 500, "log10_per_second": {"r²SCAN+rVV10": -7.7, "CCSD(T) on a cluster": -10.1, "HSE06-D3(BJ)": -7.6, "rev-vdW-DF2": -6.3, "RPBE": -8.8, "ωB97M-V": -10.7}, "spread_in_decades": 4.4}]}, {"of": "From the adsorbed complex over the saddle. The molecule can desorb instead, so this doesn't rank gases by how readily they react.", "rates": [{"celsius": 300, "log10_per_second": {"r²SCAN+rVV10": -3.4, "CCSD(T) on a cluster": -7.2, "HSE06-D3(BJ)": -4.3, "rev-vdW-DF2": -1.3, "RPBE": null, "ωB97M-V": -8.0}, "spread_in_decades": 6.7}, {"celsius": 400, "log10_per_second": {"r²SCAN+rVV10": null, "CCSD(T) on a cluster": -4.3, "HSE06-D3(BJ)": -1.9, "rev-vdW-DF2": null, "RPBE": null, "ωB97M-V": -5.0}}, {"celsius": 500, "log10_per_second": {"r²SCAN+rVV10": null, "CCSD(T) on a cluster": -2.2, "HSE06-D3(BJ)": 0.0, "rev-vdW-DF2": null, "RPBE": null, "ωB97M-V": -2.7}}]}]}, "states": {"about": "All of these are r²SCAN+rVV10's, unless a key names another method. An atom's number is its place in the cell, and a bonded neighbour is any atom within about 1.3 times the sum of the covalent radii, which at a saddle can be a mere contact. Energies count from the surface before the step, with any arriving gas far away. An imaginary wavenumber is from DFT's curvature along a direction that the optimiser's model gave, so its size is a lower limit. Stiff vibrations are the harmonic ones above 1300 cm⁻¹, of the atoms around the reacting bonds alone. Bader's charges are left out where their basins were doubtful, and on a slab with covalent bonds between like atoms, where their signs can mislead. Löwdin's are on another scale, and are too positive by the electrons that their orbitals miss, as their mean shows. A slab's gap and edges are those of the whole thin slab at its k-points, surface states and underside included, so they aren't the material's own. Those points omit Γ, so they can overstate even the slab's gap, and serve only to compare states. Where a molecule has no bound empty level, its LUMO is a state of its box. The dipole is the whole cell's, and is positive where its positive end is on top.", "in_order": [{"state": "the surface before the step", "is": "a minimum", "lengths_Å": {"Ge11–H159": 1.54}, "stiff_vibrations_per_cm": [2048, 2054], "bonded_neighbours_Å": {"Ge11": "H159 1.54, Ge23 2.45, Ge27 2.45, Ge12 2.50", "H159": "Ge11 1.54"}, "loewdin_charges_e": {"Ge11": 0.1, "H159": -0.02, "mean of all atoms": 0.03}, "gap_eV": {"r²SCAN+rVV10": 1.78, "HSE06-D3(BJ)": 2.17}, "band_edges_from_the_vacuum_eV": {"r²SCAN+rVV10": {"highest_filled": -5.12, "lowest_empty": -3.34}, "HSE06-D3(BJ)": {"highest_filled": -5.29, "lowest_empty": -3.12}}, "dipole_e_Å": 0.2}, {"state": "the arriving gas", "is": "a molecule of AsH₃", "lengths_Å": {"As161–H162": 1.52}, "stiff_vibrations_per_cm": [2189, 2204, 2204], "bonded_neighbours_Å": {"As161": "H164 1.52, H163 1.52, H162 1.52", "H162": "As161 1.52"}, "loewdin_charges_e": {"As161": 0.09, "H162": 0.03, "mean of all atoms": 0.04}, "homo_lumo_gap_eV": {"r²SCAN+rVV10": 6.79, "HSE06-D3(BJ)": 6.85}}, {"state": "the adsorbed complex", "is": "a minimum off the path, the lowest that was found with the gas whole, which may lie at another site", "energy_eV": -0.21, "lengths_Å": {"As161–H162": 1.52, "As161–H157": 2.9, "As161–H156": 2.96}, "stiff_vibrations_per_cm": [2050, 2059, 2161, 2179, 2187], "bonded_neighbours_Å": {"H156": "Ge14 1.54", "H157": "Ge15 1.54", "As161": "H163 1.52, H164 1.52, H162 1.52", "H162": "As161 1.52"}, "loewdin_charges_e": {"H156": -0.03, "H157": -0.03, "As161": 0.1, "H162": -0.01, "mean of all atoms": 0.03}, "gap_eV": {"r²SCAN+rVV10": 1.78, "HSE06-D3(BJ)": 2.17}, "dipole_e_Å": 0.2}, {"state": "the path's start", "is": "a minimum", "energy_eV": -0.16, "lengths_Å": {"As161–Ge11": 4.5, "H162–H159": 2.86, "As161–H162": 1.52, "Ge11–H159": 1.54}}, {"state": "the saddle", "is": "a saddle", "energy_eV": 1.63, "lengths_Å": {"As161–Ge11": 3.04, "H162–H159": 0.89, "As161–H162": 1.9, "Ge11–H159": 1.94}, "angles_deg": {"H162–As161–Ge11": 60, "H159–Ge11–As161": 51, "As161–H162–H159": 111, "Ge11–H159–H162": 137}, "imaginary_wavenumber_per_cm": 695, "stiff_vibrations_per_cm": [2028, 2051, 2186, 2195], "bonded_neighbours_Å": {"Ge11": "H159 1.94, Ge23 2.46, Ge27 2.48, Ge12 2.50, As161 3.04", "H159": "H162 0.89, Ge11 1.94", "As161": "H163 1.52, H164 1.55, H162 1.90, Ge11 3.04", "H162": "H159 0.89, As161 1.90"}, "loewdin_charges_e": {"Ge11": 0.07, "H159": -0.01, "As161": 0.03, "H162": 0.07, "mean of all atoms": 0.03}, "gap_eV": {"r²SCAN+rVV10": 1.57, "HSE06-D3(BJ)": 1.95}, "dipole_e_Å": 0.12}, {"state": "the path's end", "is": "a minimum", "energy_eV": -0.53, "lengths_Å": {"As161–Ge11": 2.44, "H162–H159": 0.74, "As161–H162": 3.86, "Ge11–H159": 5.07}, "stiff_vibrations_per_cm": [2045, 2151, 2167, 4403], "bonded_neighbours_Å": {"Ge11": "As161 2.44, Ge23 2.45, Ge27 2.45, Ge12 2.50", "H159": "H162 0.74", "As161": "H164 1.52, H163 1.52, Ge11 2.44", "H162": "H159 0.74"}, "loewdin_charges_e": {"Ge11": 0.08, "H159": 0.03, "As161": 0.04, "H162": 0.04, "mean of all atoms": 0.03}, "gap_eV": {"r²SCAN+rVV10": 1.78, "HSE06-D3(BJ)": 2.17}, "dipole_e_Å": 0.17}, {"state": "the surface after the step", "is": "a minimum", "lengths_Å": {"As161–Ge11": 2.44}, "stiff_vibrations_per_cm": [2044, 2151, 2167], "bonded_neighbours_Å": {"Ge11": "As161 2.44, Ge27 2.45, Ge23 2.45, Ge12 2.50", "As161": "H164 1.52, H163 1.52, Ge11 2.44"}, "loewdin_charges_e": {"Ge11": 0.08, "As161": 0.04, "mean of all atoms": 0.03}, "gap_eV": {"r²SCAN+rVV10": 1.78, "HSE06-D3(BJ)": 2.17}, "band_edges_from_the_vacuum_eV": {"r²SCAN+rVV10": {"highest_filled": -5.13, "lowest_empty": -3.35}, "HSE06-D3(BJ)": {"highest_filled": -5.3, "lowest_empty": -3.13}}, "dipole_e_Å": 0.17}, {"state": "the leaving gas", "is": "a molecule of H₂", "lengths_Å": {"H162–H159": 0.74}, "stiff_vibrations_per_cm": [4430], "bonded_neighbours_Å": {"H159": "H162 0.74", "H162": "H159 0.74"}, "loewdin_charges_e": {"H159": 0.04, "H162": 0.04, "mean of all atoms": 0.04}, "homo_lumo_gap_eV": {"r²SCAN+rVV10": 10.91, "HSE06-D3(BJ)": 11.49}}]}, "structures": {"about": "Positions in Å of the reacting groups and the atoms that hold them, with the vacuum along +z. The slab is periodic in its plane, so two bonded atoms may be printed a cell apart. The minima and saddles are r²SCAN+rVV10's.", "the path's start": "Ge11 8.75 8.01 15.33; Ge12 11.24 8.01 15.33; Ge23 8.12 6.00 14.08; Ge27 8.12 10.00 14.06; H159 8.20 8.04 16.77; As161 9.78 5.66 19.02; H162 10.08 6.04 17.59; H163 8.30 5.93 18.83; H164 10.02 7.08 19.50", "the saddle": "Ge11 8.77 7.97 15.37; Ge12 11.27 8.01 15.33; Ge23 8.11 6.00 14.05; Ge27 8.11 9.98 14.08; H159 8.28 8.75 17.07; As161 8.43 6.61 18.06; H162 8.28 8.50 17.93; H163 6.98 6.75 17.65; H164 8.10 5.41 18.99", "the path's end": "Ge11 8.74 8.00 15.34; Ge12 11.24 8.00 15.34; Ge23 8.12 6.00 14.06; Ge27 8.12 10.00 14.06; H159 10.35 11.31 18.83; As161 7.86 8.12 17.62; H162 10.05 10.82 19.31; H163 6.44 7.96 17.11; H164 8.00 6.62 17.81"}, "run_times": ["relaxations with the learned potential PET-MAD and D3(BJ) (160 atoms): 31 s on 8 vCPUs (AMD EPYC).", "search for the step's paths with the learned potential PET-MAD and D3(BJ) (164 atoms): 2,481 s on 16 vCPUs (Intel Xeon).", "r²SCAN+rVV10 relaxation in our DFT code, with the learned potential PET-MAD choosing the steps, 5 runs (160 to 164 atoms): 102 to 323 s each on 16 vCPUs (AMD EPYC, Intel Xeon).", "r²SCAN+rVV10 single point in our DFT code, with a search for lower electronic states, 8 runs (160 to 164 atoms): 247 to 1,198 s each on 16 vCPUs (AMD EPYC, Intel Xeon, Intel Xeon 6975P-C).", "r²SCAN+rVV10 relaxation of a molecule in our DFT code, with the learned potential PET-MAD choosing the steps, 2 runs (2 to 4 atoms): 14 to 18 s each on 8 vCPUs (AMD EPYC).", "r²SCAN+rVV10 single point of a molecule in our DFT code, with a search for lower electronic states, 2 runs (2 to 4 atoms): 15 to 19 s each on 8 vCPUs (AMD EPYC).", "r²SCAN+rVV10 search for saddles and their ends in our DFT code, with the learned potential PET-MAD choosing the steps (164 atoms): 10,161 s on 16 vCPUs (Intel Xeon).", "rev-vdW-DF2 single point of a molecule in our DFT code, with a search for lower electronic states, 2 runs (2 to 4 atoms): 11 to 12 s each on 8 vCPUs (AMD EPYC, AMD EPYC 9755).", "RPBE single point of a molecule in our DFT code, with a search for lower electronic states, 2 runs (2 to 4 atoms): 4 to 7 s each on 8 vCPUs (AMD EPYC, AMD EPYC 9755).", "HSE06-D3(BJ) single point of a molecule in our DFT code, with a search for lower electronic states, 2 runs (2 to 4 atoms): 12 to 13 s each on 8 vCPUs (AMD EPYC, AMD EPYC 9755).", "ωB97M-V single point of a molecule in our DFT code, with a search for lower electronic states, 2 runs (2 to 4 atoms): 36 s each on 8 vCPUs (AMD EPYC, AMD EPYC 9755).", "rev-vdW-DF2 single point in our DFT code, with a search for lower electronic states (160 atoms): 142 s on 16 vCPUs (AMD EPYC).", "RPBE single point in our DFT code, with a search for lower electronic states (160 atoms): 141 s on 16 vCPUs (AMD EPYC).", "HSE06-D3(BJ) single point in our DFT code, with a search for lower electronic states (160 atoms): 40 s on one H200.", "ωB97M-V single point in our DFT code, with a search for lower electronic states (160 atoms): 113 s on one H200.", "rev-vdW-DF2 single points on 4 structures in our DFT code, with a search for lower electronic states (164 atoms): 1,626 s on 16 vCPUs (Intel Xeon).", "RPBE single points on 4 structures in our DFT code, with a search for lower electronic states (164 atoms): 1,587 s on 16 vCPUs (Intel Xeon).", "HSE06-D3(BJ) single points on 4 structures in our DFT code, with a search for lower electronic states (164 atoms): 175 s on one H100.", "ωB97M-V single points on 4 structures in our DFT code, with a search for lower electronic states (164 atoms): 538 s on one H100.", "r²SCAN+rVV10 force constants by finite differences in our DFT code, 5 runs (160 to 164 atoms): 910 to 3,562 s each on 16 vCPUs (AMD EPYC, Intel Xeon).", "r²SCAN+rVV10 force constants by finite differences in our DFT code, 2 runs (2 to 4 atoms): 29 to 38 s each on 8 vCPUs (AMD EPYC, AMD EPYC 9755).", "single points of a molecule or a capped cluster in HSE06-D3(BJ), ωB97M-V, r²SCAN+rVV10, in a triple-zeta basis, in our DFT code, 7 runs (2 to 18 atoms): 3 to 36 s each on 8 vCPUs (AMD EPYC, Intel Xeon).", "CCSD(T) of a molecule or a capped cluster in a triple-zeta basis, with MP2 in a quadruple-zeta one, in our DFT code, 5 runs (14 to 18 atoms): 45 to 186 s each on 16 vCPUs (AMD EPYC, Intel Xeon, Intel Xeon Platinum 8259CL).", "CCSD(T) of a molecule or a capped cluster in a triple-zeta basis, with MP2 in a quadruple-zeta one, in our DFT code, 2 runs (2 to 4 atoms): 4 to 5 s each on 8 vCPUs (AMD EPYC)."]}